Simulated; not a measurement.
{"material": "amorphous SiO₂/largely crystalline HfO₂ with an oxide layer of 50% Ra and 50% Zr", "family": "dipole layers between amorphous silica and largely crystalline hafnia", "design": {"dopant": "Zr", "codopant": "Ra", "share": 50}, "added_cations_1e14_per_cm2": {"Ra": 3.63, "Zr": 3.63}, "method": "Learned potentials made this structure. NEP89 quenched the two films, and PET-MAD relaxed them, and then, with every mass set to 25 u, melted the middle of the stack at 5000 K, held it at 3200 K for 4.5 ps, cooled it to 1400 K in 9 ps and then to 100 K, and relaxed it. r²SCAN at 500 eV (PAW, Γ point, dipole correction) then relaxed it for up to 12 steps, towards 0.12 eV/Å. Atoms tagged 0 stayed where the potentials put them, and those tagged 2 moved as one body. The undoped stacks' and crystalline oxides' values were calculated beforehand in the DFT code, with the same PAW files. A threshold shift is the vacuum step of a blank, which is the same stack with a layer of HfO₂, less this stack's.", "check_against_measurements": "This method missed its check: for six elements, differences between mean shifts were 0.32 V off, where 0.25 was allowed and predicting no change gives 0.44. That supports a large change's direction, and not its size. The other quantities are unchecked. No measured shift was compared for Ra. No measured shift was compared for Zr.", "limits": "There is no silicon channel, gate metal or fixed charge, and the layer was put at the interface by hand. The potentials have no explicit long-range electrostatics. PET-MAD's energies favour large dipoles more than r²SCAN's do, so it probably exaggerates differences between layers. The slab's free faces can set its gap. The melt's height is fixed by an assumed volume for each oxide, which the added thickness mostly repeats.", "note": "This is one small glass. Its step scatters from glass to glass by 0.6 to 1.2 V, depending on the layer, so only the mean of many is a prediction. A state's shares are as the DFT code divides it among the atoms, and another division would give other shares.", "zero_of_the_shifts": "The blank only adds HfO₂ to HfO₂, which should shift nothing, yet its vacuum step lies 0.26 ± 0.05 V from that of the stack with no layer, for an unknown cause. So the zero of these shifts is unsure by about that much, and those from the blank were mostly more negative than the measured ones.", "threshold_shift_of_all_cells_V": {"mean": -0.737, "standard_error": 0.071, "cells": 128, "mean_from_the_stack_with_no_layer": -0.472}, "r2SCAN": {"vacuum_step_hafnia_less_silica_eV": -0.476, "slab_gap_eV": 4.215, "highest_filled_state_shares": {"Si": 0.0, "O": 0.94, "Hf": 0.03, "Ra": 0.02, "Zr": 0.01}, "lowest_empty_state_shares": {"Si": 0.11, "O": 0.59, "Hf": 0.1, "Ra": 0.16, "Zr": 0.04}, "threshold_shift_V": -1.302, "largest_force_left_eV_per_angstrom": 0.114, "dopants": {"Ra": {"effective_coordination_number": 5.56, "oxygen_bond_angstrom": 2.759, "share_of_its_oxygens_on_Si": 0.41, "share_of_its_oxygens_on_Hf": 0.5}, "Zr": {"effective_coordination_number": 5.5, "oxygen_bond_angstrom": 2.084, "share_of_its_oxygens_on_Si": 0.18, "share_of_its_oxygens_on_Hf": 0.71}}, "Si_O_Si_bridges": 45, "oxygens_on_one_Si": 6, "O_O_bonds": 0}, "structure_from_the_learned_potentials": {"cell_angstrom": [10.5, 10.5, 30.0], "elements": "Si O O Si O O O O O O O O O O Si O O O O Si O Si O Si O O O Si O O Si O Si Si O O O O O Si O O Si Si Si Si Si O O O O O O Si Si O O O Si Si Si Si O O O O O O Si Si O O O O O Hf O O Hf Hf O O O Hf Hf O Hf O Hf O O Hf O O O O O O O O O O Hf Hf O Hf O Hf Hf Hf O O Hf O O O O O O O O Hf O O O O O O Hf O O Hf O Hf Hf O Hf O Hf Hf Hf O O O Ra Zr O O O Zr O Ra O O O Zr O Ra O O Ra O O Zr", "tags": "01100000110010110111111101010010011001101110101111100110110000110000011012222112121222122211122222122121112111112111221112112121122211112221212211111111111111111111", "positions_angstrom": [[5.218, 5.362, 8.206], [2.998, 7.147, 13.828], [8.239, 3.825, 9.564], [4.324, 3.213, 6.317], [1.137, 1.319, 6.133], [6.629, 0.207, 6.335], [0.399, 10.289, 8.287], [4.559, 6.758, 7.647], [3.261, 2.849, 10.023], [1.718, 1.286, 11.463], [2.836, 3.386, 5.675], [2.194, 7.564, 6.863], [0.964, 7.996, 9.942], [7.838, 1.337, 8.453], [1.986, 3.706, 9.404], [9.936, 5.848, 10.208], [4.456, 1.588, 6.446], [9.242, 9.445, 10.135], [7.531, 6.461, 9.51], [7.235, 0.255, 13.877], [5.122, 5.162, 9.804], [4.624, 9.62, 9.58], [3.842, 0.049, 10.675], [5.948, 2.392, 12.045], [0.028, 6.51, 5.714], [7.771, 10.195, 12.46], [10.154, 7.907, 7.868], [0.962, 6.382, 10.29], [5.563, 3.87, 5.441], [4.366, 4.037, 7.74], [0.327, 2.285, 11.482], [4.326, 9.26, 6.494], [7.028, 4.199, 6.143], [8.757, 5.35, 9.215], [10.223, 9.193, 12.647], [3.38, 8.829, 8.859], [7.637, 2.713, 6.351], [5.836, 8.62, 10.078], [4.38, 1.967, 12.147], [1.472, 2.885, 6.412], [3.706, 5.129, 12.135], [8.029, 7.852, 11.653], [6.838, 7.42, 10.679], [0.607, 7.782, 6.545], [2.514, 5.898, 12.965], [0.201, 0.11, 6.666], [8.925, 9.206, 11.776], [6.047, 4.019, 12.112], [0.142, 2.691, 13.008], [6.666, 1.782, 13.386], [1.718, 1.297, 15.107], [1.792, 2.91, 8.003], [9.182, 0.542, 6.354], [5.142, 5.213, 11.427], [8.119, 2.206, 9.829], [9.522, 5.233, 7.764], [6.761, 1.939, 10.725], [0.776, 3.439, 10.441], [10.381, 8.952, 9.1], [7.81, 1.194, 6.851], [5.103, 0.162, 6.887], [3.623, 8.076, 7.434], [1.958, 5.365, 9.385], [9.418, 1.754, 10.754], [5.194, 0.178, 8.495], [0.514, 9.245, 5.83], [6.644, 5.122, 7.438], [0.252, 3.848, 5.938], [9.777, 5.136, 6.177], [3.278, 1.562, 11.003], [1.442, 6.334, 11.827], [8.309, 4.967, 5.455], [1.94, 4.338, 18.899], [5.483, 8.495, 22.734], [5.484, 5.776, 22.55], [1.986, 7.03, 24.132], [1.985, 5.777, 22.55], [0.233, 1.852, 20.378], [8.992, 5.583, 20.43], [5.481, 1.775, 24.123], [7.358, 9.725, 20.886], [3.731, 0.482, 24.488], [3.719, 9.934, 20.92], [7.232, 9.613, 23.02], [0.233, 4.368, 23.038], [1.98, 3.25, 22.741], [3.948, 8.66, 19.35], [7.23, 2.922, 24.557], [8.98, 1.775, 24.126], [8.983, 3.253, 22.745], [3.359, 9.562, 15.923], [3.701, 3.081, 18.306], [7.472, 1.76, 20.281], [7.232, 8.177, 24.554], [1.976, 0.526, 22.537], [8.987, 5.781, 22.556], [8.98, 0.528, 22.537], [1.985, 8.497, 22.734], [0.201, 4.467, 20.88], [0.23, 2.922, 24.559], [5.481, 0.524, 22.536], [0.236, 9.926, 16.94], [3.733, 4.365, 23.03], [1.981, 0.723, 20.36], [0.407, 7.2, 17.474], [5.412, 5.523, 20.249], [3.734, 8.178, 24.552], [1.836, 5.658, 20.436], [7.433, 2.756, 18.194], [0.271, 3.151, 18.728], [4.85, 8.305, 17.588], [3.676, 4.831, 20.958], [5.484, 7.029, 24.133], [4.076, 1.199, 17.238], [9.06, 9.488, 18.971], [3.608, 1.951, 20.259], [7.23, 0.48, 24.493], [3.736, 5.733, 24.505], [0.197, 3.565, 16.561], [7.162, 4.712, 20.878], [1.813, 1.804, 18.339], [3.734, 9.613, 23.016], [4.701, 4.975, 18.497], [6.966, 1.106, 17.105], [7.234, 5.734, 24.51], [7.394, 8.994, 17.128], [8.984, 8.5, 22.742], [0.357, 9.81, 20.829], [9.091, 0.563, 20.394], [5.483, 3.249, 22.738], [0.241, 5.734, 24.513], [1.98, 1.775, 24.124], [9.246, 1.59, 18.254], [5.505, 1.103, 20.44], [7.072, 8.66, 19.184], [7.921, 6.838, 19.214], [0.235, 9.615, 23.018], [0.228, 0.48, 24.493], [8.986, 7.032, 24.138], [0.467, 8.471, 18.921], [7.232, 4.367, 23.035], [0.062, 6.946, 20.247], [3.731, 2.923, 24.554], [0.238, 8.178, 24.552], [2.933, 6.553, 16.446], [1.636, 3.273, 15.227], [2.533, 7.254, 19.43], [7.447, 3.95, 16.656], [9.012, 4.234, 18.874], [8.777, 0.011, 16.91], [2.173, 9.752, 18.811], [8.582, 3.25, 14.429], [1.818, 4.857, 14.017], [5.47, 7.527, 20.108], [3.13, 3.698, 16.417], [5.316, 10.145, 16.654], [5.592, 2.647, 19.014], [8.599, 6.264, 16.786], [5.881, 6.603, 11.709], [6.03, 10.093, 14.711], [2.079, 9.554, 13.281], [8.493, 0.543, 14.902], [5.538, 10.174, 19.025], [2.136, 0.325, 16.802]]}, "structure_after_r2SCAN": {"cell_angstrom": [10.5, 10.5, 30.0], "elements": "Si O O Si O O O O O O O O O O Si O O O O Si O Si O Si O O O Si O O Si O Si Si O O O O O Si O O Si Si Si Si Si O O O O O O Si Si O O O Si Si Si Si O O O O O O Si Si O O O O O Hf O O Hf Hf O O O Hf Hf O Hf O Hf O O Hf O O O O O O O O O O Hf Hf O Hf O Hf Hf Hf O O Hf O O O O O O O O Hf O O O O O O Hf O O Hf O Hf Hf O Hf O Hf Hf Hf O O O Ra Zr O O O Zr O Ra O O O Zr O Ra O O Ra O O Zr", "tags": "01100000110010110111111101010010011001101110101111100110110000110000011012222112121222122211122222122121112111112111221112112121122211112221212211111111111111111111", "positions_angstrom": [[5.218, 5.362, 8.206], [3.263, 7.173, 13.579], [8.237, 3.847, 9.565], [4.324, 3.213, 6.317], [1.137, 1.319, 6.133], [6.629, 0.207, 6.335], [0.399, 10.289, 8.287], [4.559, 6.758, 7.647], [3.249, 2.866, 9.995], [1.681, 1.307, 11.402], [2.836, 3.386, 5.675], [2.194, 7.564, 6.863], [0.99, 8.024, 9.898], [7.838, 1.337, 8.453], [1.983, 3.734, 9.385], [9.935, 5.889, 10.192], [4.456, 1.588, 6.446], [9.221, 9.41, 10.1], [7.526, 6.472, 9.508], [7.335, 0.339, 13.69], [5.147, 5.169, 9.783], [4.616, 9.63, 9.581], [3.819, 0.066, 10.654], [5.909, 2.404, 11.971], [0.028, 6.51, 5.714], [7.812, 10.266, 12.257], [10.154, 7.907, 7.868], [0.971, 6.415, 10.248], [5.563, 3.87, 5.441], [4.366, 4.037, 7.74], [0.325, 2.33, 11.45], [4.326, 9.26, 6.494], [7.028, 4.199, 6.143], [8.754, 5.368, 9.212], [10.197, 9.07, 12.626], [3.38, 8.829, 8.859], [7.637, 2.713, 6.351], [5.811, 8.617, 10.086], [4.346, 1.992, 12.107], [1.472, 2.885, 6.412], [3.664, 5.046, 11.998], [7.997, 7.838, 11.665], [6.813, 7.419, 10.682], [0.607, 7.782, 6.545], [2.581, 5.946, 12.856], [0.201, 0.11, 6.666], [8.925, 9.179, 11.736], [6.051, 4.025, 12.063], [0.197, 2.822, 12.955], [6.686, 1.826, 13.259], [1.895, 1.32, 14.748], [1.792, 2.91, 8.003], [9.182, 0.542, 6.354], [5.132, 5.205, 11.398], [8.1, 2.223, 9.819], [9.522, 5.233, 7.764], [6.697, 1.971, 10.629], [0.751, 3.475, 10.389], [10.381, 8.952, 9.1], [7.81, 1.194, 6.851], [5.103, 0.162, 6.887], [3.623, 8.076, 7.434], [1.95, 5.39, 9.331], [9.396, 1.8, 10.762], [5.194, 0.178, 8.495], [0.514, 9.245, 5.83], [6.644, 5.122, 7.438], [0.252, 3.848, 5.938], [9.777, 5.136, 6.177], [3.245, 1.579, 10.974], [1.476, 6.404, 11.758], [8.309, 4.967, 5.455], [1.96, 4.495, 18.497], [5.542, 8.645, 22.349], [5.543, 5.926, 22.165], [2.045, 7.181, 23.746], [2.044, 5.927, 22.165], [0.288, 1.98, 20.05], [9.036, 5.714, 20.024], [5.54, 1.925, 23.738], [7.412, 9.831, 20.511], [3.79, 0.632, 24.103], [3.799, 10.078, 20.562], [7.291, 9.763, 22.635], [0.292, 4.518, 22.652], [2.039, 3.4, 22.356], [4.021, 8.786, 19.02], [7.288, 3.073, 24.172], [9.039, 1.925, 23.74], [9.042, 3.404, 22.359], [3.484, 9.6, 15.713], [3.732, 3.213, 17.947], [7.514, 1.885, 19.95], [7.291, 8.327, 24.168], [2.035, 0.677, 22.151], [9.046, 5.932, 22.171], [9.038, 0.678, 22.152], [2.044, 8.647, 22.348], [0.261, 4.612, 20.512], [0.29, 3.072, 24.174], [5.54, 0.674, 22.15], [0.348, 10.121, 16.707], [3.792, 4.515, 22.645], [2.031, 0.864, 19.992], [0.507, 7.379, 17.042], [5.475, 5.644, 19.86], [3.793, 8.329, 24.167], [1.879, 5.8, 20.032], [7.484, 2.91, 17.86], [0.307, 3.256, 18.38], [5.096, 8.388, 17.354], [3.728, 4.975, 20.572], [5.543, 7.179, 23.747], [4.172, 1.31, 16.944], [9.108, 9.58, 18.621], [3.66, 2.096, 19.913], [7.288, 0.631, 24.107], [3.795, 5.884, 24.12], [0.144, 3.513, 16.23], [7.22, 4.828, 20.51], [1.878, 1.928, 18.032], [3.793, 9.764, 22.631], [4.698, 5.132, 18.118], [7.065, 1.247, 16.782], [7.293, 5.884, 24.125], [7.503, 9.132, 16.769], [9.043, 8.65, 22.357], [0.423, 9.946, 20.457], [9.138, 0.673, 20.011], [5.542, 3.4, 22.353], [0.3, 5.885, 24.128], [2.038, 1.925, 23.739], [9.296, 1.707, 17.986], [5.557, 1.254, 20.075], [7.101, 8.744, 18.796], [7.894, 6.918, 18.828], [0.294, 9.766, 22.633], [0.287, 0.631, 24.108], [9.045, 7.182, 23.753], [0.569, 8.613, 18.494], [7.292, 4.518, 22.65], [0.094, 7.054, 19.789], [3.79, 3.073, 24.168], [0.297, 8.328, 24.167], [3.14, 6.542, 16.233], [1.563, 3.273, 14.884], [2.566, 7.414, 19.046], [7.409, 4.134, 16.363], [9.08, 4.369, 18.501], [8.876, 0.153, 16.613], [2.287, 9.896, 18.471], [8.446, 3.543, 14.132], [1.808, 5.029, 13.927], [5.486, 7.636, 19.825], [3.096, 3.694, 16.075], [5.427, 10.234, 16.382], [5.647, 2.839, 18.675], [8.703, 6.472, 16.339], [5.865, 6.591, 11.713], [6.154, 10.084, 14.457], [2.156, 9.496, 13.128], [8.622, 0.682, 14.62], [5.6, 10.323, 18.68], [2.282, 0.45, 16.495]]}, "run_times": ["melt and quench of 2 cells with the learned potential PET-MAD, 64 runs (164 atoms): 1,951 to 5,797 s each on 4 vCPUs (AMD EPYC, Intel Xeon).", "r²SCAN relaxation, 128 runs (164 atoms): 260 to 1,866 s each on 16 vCPUs (AMD EPYC, Intel Xeon).", "HSE06 single point, 4 runs (164 atoms): 632 to 1,075 s each on 16 vCPUs (AMD EPYC, Intel Xeon)."]}